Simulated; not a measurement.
{"formula": "Zr4Ni2H9", "space_group": "P-1", "property": "relaxed structure and formation energy", "method": {"name": "r²SCAN", "program": "dft", "known_error": "On compounds other than oxides and halides in our tests, it missed measured formation enthalpies by 0.06 eV per atom and volumes by 1.6% on average. Its competing phases and elements may have used any of our builds. Put on one zero, their energies agreed within 0.13 meV per atom in nine of ten, but about one magnetic run in fifty ended in another state."}, "notes": ["The hull is built from a list of measured and predicted phases of these elements, in the same method. Most of those were relaxed by a learned potential and then loosely by DFT, which in a few left the potential's cell as it was.", "In our tests the cohesive energies of 22 transition metals missed by 0.4 eV per atom on average, and a compound carries its elements' errors in proportion.", "The states at the Fermi level are averaged over about 0.1 eV.", "The formation energy leaves out zero-point energy, which matters with so much hydrogen.", "A label such as Zr1 counts that element's sites, in the structure's order.", "The formation energy is relative to ω-Zr (lower in r²SCAN than its usual form), ferromagnetic fcc Ni and H₂ molecules.", "Our list of phases has no other structure of this formula, so none was compared."], "values": {"formation_energy_eV_per_atom": -0.505, "energy_above_hull_meV_per_atom": 48, "cohesive_energy_eV_per_atom": 4.04, "band_gap_eV": 0.0, "states_at_fermi_level_per_eV_per_atom": 0.3, "unenhanced_sommerfeld_coefficient_mJ_per_K2_per_mol_of_atoms": 0.7, "density_g_per_cm3": 6.24, "volume_Å3_per_atom": 8.72, "magnetic_order": "none", "dimensions_of_bonding": 3, "is_polar": false, "nearest_neighbours_Å": {"Ni–H": 1.59, "Zr–H": 2.02, "H–H": 2.08}, "neighbours": {"Zr1": "8 H at 2.06 to 2.23 Å, 4 Ni at 2.79 to 2.91 Å and 11 Zr at 3.14 to 3.70 Å", "Zr2": "7 H at 2.05 to 2.17 Å, 4 Ni at 2.77 to 2.94 Å and 11 Zr at 3.14 to 3.65 Å", "Zr3": "8 H at 2.04 to 2.19 Å, 4 Ni at 2.89 to 3.01 Å and 11 Zr at 3.17 to 3.77 Å", "Zr4": "8 H at 2.02 to 2.16 Å, 4 Ni at 2.83 to 3.05 Å and 10 Zr at 3.14 to 3.63 Å", "Ni1": "3 H (1 at 1.60, 1 at 1.61 and 1 at 1.62 Å), 1 Ni at 2.53 Å and 8 Zr at 2.77 to 3.05 Å", "Ni2": "2 H at 1.59 and 1.61 Å (89° apart), 1 Ni at 2.53 Å and 8 Zr at 2.84 to 2.98 Å [1 more Ni at 2.86 Å]", "H1 and H2": "4 Zr at 2.04 to 2.18 Å", "H3, H4, H5, H6 and H9": "1 Ni at 1.59 to 1.62 Å and 3 Zr at 2.02 to 2.23 Å", "H7": "4 H (1 at 2.08, 1 at 2.09 and 2 at 2.13 Å) and 4 Zr (1 at 2.11, 2 at 2.12 and 1 at 2.18 Å)", "H8": "2 H at 2.09 and 2.12 Å and 4 Zr at 2.09 to 2.14 Å"}, "lowest_mixture_of_other_formulas": [{"formula": "ZrH2", "space_group": "I4/mmm", "share_of_atoms": 0.48, "formation_energy_eV_per_atom": -0.633, "structure_is_from": "the Materials Project"}, {"formula": "ZrNiH3", "space_group": "Cmcm", "share_of_atoms": 0.467, "formation_energy_eV_per_atom": -0.485, "structure_is_from": "the Materials Project"}, {"formula": "ZrNi3", "space_group": "P6_3/mmc", "share_of_atoms": 0.053, "formation_energy_eV_per_atom": -0.441, "structure_is_from": "the Materials Project"}], "energy_above_that_mixture_meV_per_atom": 48}, "measured": ["Measured at 298 K: a = 8.851 Å, b = 6.816 Å, c = 8.880 Å, α = 90.10°, β = 100.17° and γ = 89.64° (Sørby et al., Acta Crystallographica B, 2006; COD 2100705). That crystal had deuterium in place of hydrogen. The relaxed volume is 0.8% smaller. The relaxed crystal is more symmetric than the measured one: its cell's shape differs by strains of up to 0.3%, and its atoms are displaced by up to 0.18 Å. The measured crystal has twice as many atoms in its primitive cell.", "Measured: volume 8.79 Å³/atom (298 K, diffraction)."], "structure": {"cell": {"a": 5.576, "b": 5.587, "c": 8.828, "alpha": 81.97, "beta": 97.67, "gamma": 105.13}, "sites": [["Zr", "2i", 0.1654, 0.5043, 0.1605], ["Zr", "2i", 0.2494, 0.0757, 0.9211], ["Zr", "2i", 0.2488, 0.3966, 0.5789], ["Zr", "2i", 0.3214, 0.9838, 0.3338], ["Ni", "2i", 0.1527, 0.8487, 0.6528], ["Ni", "2i", 0.374, 0.6244, 0.8743], ["H", "2i", 0.0013, 0.2484, 0.9988], ["H", "2i", 0.005, 0.2422, 0.7497], ["H", "2i", 0.1202, 0.709, 0.4998], ["H", "2i", 0.1448, 0.249, 0.3556], ["H", "2i", 0.338, 0.2297, 0.1377], ["H", "2i", 0.3458, 0.0664, 0.5589], ["H", "2i", 0.3722, 0.6163, 0.3768], ["H", "2i", 0.3778, 0.8723, 0.1221], ["H", "2i", 0.4197, 0.4012, 0.7978]], "relaxed_in": "r²SCAN", "before_relaxation": {"source": "a measured one, of the deuterated compound, from the Crystallography Open Database", "space_group": "P-1", "cell": {"a": 6.816, "b": 8.851, "c": 8.88, "alpha": 79.83, "beta": 89.9, "gamma": 89.64}, "sites": [["Zr", "2i", 0.0672, 0.0833, 0.3295], ["Zr", "2i", 0.0871, 0.6616, 0.4199], ["Zr", "2i", 0.0877, 0.573, 0.8338], ["Zr", "2i", 0.0994, 0.1664, 0.9192], ["Zr", "2i", 0.4059, 0.8348, 0.5841], ["Zr", "2i", 0.4093, 0.4222, 0.6672], ["Zr", "2i", 0.416, 0.3393, 0.0841], ["Zr", "2i", 0.4203, 0.9208, 0.1805], ["Ni", "2i", 0.2487, 0.1478, 0.6022], ["Ni", "2i", 0.2494, 0.8549, 0.8989], ["Ni", "2i", 0.2496, 0.6236, 0.1206], ["Ni", "2i", 0.2511, 0.3711, 0.3734], ["H", "2i", 0.0296, 0.9429, 0.8841], ["H", "2i", 0.041, 0.6379, 0.1965], ["H", "2i", 0.042, 0.1443, 0.6996], ["H", "2i", 0.121, 0.3756, 0.0032], ["H", "2i", 0.121, 0.4993, 0.6229], ["H", "2i", 0.1331, 0.732, 0.6269], ["H", "2i", 0.158, 0.2982, 0.2361], ["H", "2i", 0.1693, 0.0025, 0.5494], ["H", "2i", 0.253, 0.8803, 0.3755], ["H", "2i", 0.2594, 0.1256, 0.1359], ["H", "2i", 0.3376, 0.0086, 0.9585], ["H", "2i", 0.3389, 0.7018, 0.2609], ["H", "2i", 0.3703, 0.6192, 0.4976], ["H", "2i", 0.3782, 0.4938, 0.8758], ["H", "2i", 0.3857, 0.2369, 0.8579], ["H", "2i", 0.45, 0.0567, 0.6027], ["H", "2i", 0.451, 0.8599, 0.8069], ["H", "2i", 0.467, 0.361, 0.3056]]}}, "notes_on_the_results": {"notes": ["DFT reaches this structure both by itself and after a learned potential has taken the relaxation's first steps. No distortion of lower symmetry was looked for, except any that an order of spins or orbitals brings, so the crystal may be unstable against one.", "The crystal's relaxation began in space group P-1 with 60 atoms in the primitive cell, and ended within 0.03 Å of a smaller cell in that group.", "Through its 7 to 8 H, each Zr shares a face with 0 to 1 Zr, edges with 7 to 9 Zr and 0 to 1 Ni, and corners with 1 to 3 Zr and 1 to 3 Ni. Through its 3 H, Ni1 shares edges with 2 Zr, and corners with 5 Zr. Through its 2 H, Ni2 shares an edge with 1 Zr, and corners with 4 Zr.", "The relaxed crystal is itself among the listed phases, one from the Materials Project, and the Materials Project or the COD lists a sample in its space group.", "No lower state came from starting with parallel or opposed spins."]}, "run_times": {"relaxation_and_ground_state": ["The learned potential PET-OMat, first guess at the structure, which DFT may not use (60 atoms): 11 s on 4 vCPUs (AMD EPYC).", "r²SCAN single point, 38 runs: from 10 s (30 atoms, 144 k-points, light settings) to 90 s (120 atoms, 32 k-points, spin-polarised, light settings) on 16 vCPUs (AMD EPYC), summing to 27 min.", "r²SCAN relaxation, 3 runs: from 27 s (60 atoms, 36 k-points, 4 steps) to 1.8 min (60 atoms, 90 k-points, 7 steps) on 16 vCPUs (AMD EPYC), summing to 2.8 min.", "r²SCAN single point with band energies (30 atoms, 168 k-points, bands at 436 k-points): 36 s on 16 vCPUs (AMD EPYC).", "Together these used 8.1 vCPU-hours."]}}